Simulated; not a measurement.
{"formula": "Li2AmF6", "space_group": "P-31m", "property": "relaxed structure and formation energy", "method": {"name": "r²SCAN", "program": "dft", "known_error": "On compounds of Pa to Cm in our tests, with or without rVV10, it missed over 50 measured formation enthalpies by 0.07 to 0.08 eV per atom and 147 volumes by 2.2% on average."}, "notes": ["DFT took every step of the relaxation. No distortion of lower symmetry was looked for, except any that an order of spins or orbitals brings, so the crystal may be unstable against one.", "The values with spin–orbit coupling rest on a further run, with no atom moved and the spins started along c. All the others leave it out. With Pa to Cm we haven't tested the coupling's effect on the formation energy against measurement, and it can differ much between functionals and between programs.", "The hull is built from a list of measured and predicted phases of these elements, in the same method. Most of those were relaxed by a learned potential and then loosely by DFT, which in a few left the potential's cell as it was.", "In our tests the cohesive energies of Th to Cm missed by up to 1 eV per atom.", "The density takes Am's mass number as 243.", "The formation energy is relative to bcc Li, distorted double hcp Am (antiferromagnetic in r²SCAN, unlike the real metal) and F₂ molecules.", "Nearly all the compounds of Am from which the hull is built are copies of like elements' compounds, so a missing competing phase is likelier than usual.", "A partly filled 5f shell has several states in r²SCAN, and a calculation can end in one that is up to 0.1 eV per atom above the lowest, with another gap and another ranking of the magnetic orders. In our tests against measurement, r²SCAN bound trivalent americium too weakly, by about 0.8 eV for each Am atom, and tetravalent by 0.4. So it can make americium divalent where it really isn't.", "The moments on americium are the spins alone, without the orbital moment, which opposes the spin and is usually as large or larger. The real moments on americium, and their order, may be quite different, or they may vanish.", "Americium has no stable isotope, so this crystal is radioactive.", "With spin–orbit coupling a gap in r²SCAN is usually too narrow, so it needn't be nearer the real one than the gap without.", "r²SCAN can choose the wrong magnetic order, or give one to a crystal that really has none."], "structure": {"cell": {"a": 4.955, "c": 5.002}, "sites": [["Li", "2c", "1/3", "2/3", 0], ["Am", "1b", 0, 0, 0.5], ["F", "6k", 0.339, 0, 0.2279]], "relaxed_in": "r²SCAN", "before_relaxation": {"source": "a guess, made by putting other elements into another crystal's structure, with its cell estimated from like compounds, by learned potentials and a fit to DFT's volumes", "left_out_as_compressed": true, "compared_with": "the relaxed cell, which is over 3% larger"}}, "values": {"formation_energy_eV_per_atom": -3.393, "energy_above_hull_meV_per_atom": 0, "cohesive_energy_eV_per_atom": 4.58, "band_gap_eV": 1.05, "gap_is_direct": false, "least_direct_gap_eV": 1.15, "density_g_per_cm3": 5.79, "volume_Å3_per_atom": 11.81, "magnetic_order": "ferromagnetic", "kind_of_order_is_decided_in_this_method": true, "net_moment_μB_per_formula_unit": 5.0, "formation_energy_with_spin_orbit_eV_per_atom": -3.43, "band_gap_with_spin_orbit_eV": 0.58, "dimensions_of_bonding": 3, "is_polar": false, "nearest_neighbours_Å": {"Li–F": 2.0, "Am–F": 2.16}, "neighbours": {"Li": "6 F at 2.00 Å [LiF₆ octahedron]", "Am": "6 F at 2.16 Å [AmF₆ octahedron, angles 85 to 95°]", "F": "2 Li at 2.00 Å and 1 Am at 2.16 Å"}, "shortest_distances_of_other_pairs_Å": {"Li–Li": 2.86, "Li–Am": 3.8}, "lowest_mixture_of_other_formulas": [{"formula": "LiAmF5", "space_group": "I4_1/a", "share_of_atoms": 0.778, "formation_energy_eV_per_atom": -3.449, "structure_is_by_analogy": true}, {"formula": "LiF", "space_group": "Fm-3m", "share_of_atoms": 0.222, "formation_energy_eV_per_atom": -3.171, "structure_is_from": "the Materials Project"}], "energy_above_that_mixture_meV_per_atom": -6}, "notes_on_the_results": {"notes": ["Through its 6 F, Li shares edges with 3 Li, and corners with 6 Am. Through its 6 F, Am shares corners with 12 Li.", "Another structure of this formula, one built by analogy in space group P2_1/c, lies 18 meV per atom above the crystal.", "The relaxed crystal is itself among the listed phases, one built by analogy with a form of Li₂PuF₆.", "The band gap is indirect, from Γ to a point near k = (0.38, −0.19, 0.3). Both edges of the gap belong to the majority spin. The least direct gap within one spin lies at a point near k = (0.12, 0.12, 0.07). r²SCAN puts the filled 5f levels of americium too high and the empty ones too low, so the real gap may be much wider than r²SCAN's, as it was by 1.5 to 2 eV in our tests of three dioxides. Here k is in the reciprocal axes of the conventional cell.", "A run with spin–orbit coupling can settle in several states, so it was started both afresh and from the saved density of a run without the coupling. The start from the density gives the values with the coupling, since it ended 286 meV per Am atom below the fresh start, which had a gap of 0.30 eV. These starts can't rule out a still lower state. Each run that read the density was on the DFT code, and its time includes a repeat of the run that saved it."]}, "run_times": {"relaxation_and_ground_state": ["r²SCAN single point, 6 runs (spin-polarised): from 10 s (9 atoms, 4×4×4 k-mesh, light settings) to 45 s (9 atoms, 8×8×8 k-mesh) on 4 vCPUs (Intel Xeon), summing to 1.9 min.", "r²SCAN single point, 4 runs (spin-polarised): from 9 s (36 atoms, 16 k-points, light settings) to 90 s (36 atoms, 128 k-points) on 16 vCPUs (Intel Xeon), summing to 2.2 min.", "r²SCAN relaxation, 2 runs (9 atoms, 6×6×6 k-mesh, spin-polarised): 9 s (2 steps) and 16 s (8 steps) on 16 vCPUs.", "r²SCAN single point with band energies (9 atoms, 8×8×8 k-mesh, bands at 97 k-points, spin-polarised): 13 s on 16 vCPUs (Intel Xeon).", "r²SCAN single point with band energies, 2 runs (9 atoms, spin-polarised): 18 s (4×4×4 k-mesh, bands at 19 k-points) and 53 s (8×8×8 k-mesh, bands at 43 k-points) on 4 vCPUs (Intel Xeon).", "r²SCAN+SOC single point with band energies, 3 runs (9 atoms, 4×4×4 k-mesh): from 69 s (bands at 19 k-points) to 3.5 min (with a search for the band edges over many further k-points) on 4 vCPUs (Intel Xeon), summing to 6.5 min.", "r²SCAN+SOC single point with band energies (9 atoms, 4×4×4 k-mesh, with a search for the band edges over many further k-points): 47 s on 16 vCPUs (Intel Xeon).", "Together these used 97 vCPU-minutes."]}}